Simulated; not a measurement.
{"formula": "CdCrPuO6", "space_group": "P-31c", "property": "orbital make-up of the electronic states", "method": {"name": "r²SCAN+U (U = 1 eV on Cr and 1 eV on Pu), with Löwdin's projections of the states", "program": "dft", "known_error": "We haven't tested it with a U on an f shell, and without a U another choice of orbitals often changes a share by 10 to 60% of itself, and typically moves a centre by 0.1 eV, or by 0.3 for an early metal's d and 0.7 for a metal's p."}, "notes": ["The DFT code projects the states on free atoms' orbitals, made orthogonal by Löwdin's method, and our own script averages over energy, so counts and shares are approximate.", "A shell's centre is the mean energy of the middle 80% of its filled states, over all its element's atoms, and its marks are the means around their 10% and 90% points. Its count includes its share of the bonds, so a formally empty shell has one too.", "What a shell has below the lowest energy that is counted, as in the 2s bands of N, O and F, is left out, so its count can be short.", "In our tests against measurement (in arXiv:1505.05245 and arXiv:2007.11150), r²SCAN put the d states of Zn and Cd 1.6 to 3.2 eV too high.", "Energies are from the valence-band top, and states are counted down to −12 eV, or −17 for Cd 4d. A shell may have gaps between its marks, so its centre is a mean and needn't be a level. Weight in a distant band can pull a mark far out, and the centre too.", "The U lowers the filled states of the shell that it acts on and raises the empty ones, so these figures depend on its size.", "In reality the 5f states of Pu are much changed by spin–orbit coupling and by correlation, which are left out, so their figures are only a rough guide.", "The shares of the highest filled and the lowest empty state are means over any states that are degenerate with them. Those within 0.3 eV can differ, since a flatter band nearby can outweigh that state.", "The rest of the states lies in shells that aren't named, such as most elements' outer s, or in no orbital, as between the atoms. Most metals' empty p shells aren't projected on, so their neighbours' counts and shares take in part of that weight.", "The d shell of Pu is wide enough to take in part of the neighbours' states, so its weight in the filled states can be too high.", "The remaining notes are on the crystal's structure and ground state.", "In our tests on oxides, the gap in r²SCAN with a U missed measured ones by 0.5 eV on average, and was about as often too wide as too narrow.", "r²SCAN+U can choose the wrong magnetic order, or give one to a crystal that really has none."], "caution": "The crystal's structure or ground state is in some doubt; see the notes after the results.", "structure": {"cell": {"a": 5.24, "c": 9.589}, "sites": [["Cd", "2b", 0, 0, 0], ["Cr", "2c", "1/3", "2/3", 0.25], ["Pu", "2d", "2/3", "1/3", 0.25], ["O", "12i", 0.0071, 0.3617, 0.1394]], "relaxed_in": "r²SCAN+U (U = 1 eV on Cr and 1 eV on Pu)", "starting_structure": "a calculated one from the Alexandria database"}, "values": {"filled_shells": {"Cd 4d": {"electrons_per_atom": 9.9, "centre_eV": -7.21, "lower_mark_eV": -7.5, "upper_mark_eV": -5.4}, "Cr 3d": {"electrons_per_atom": 4.0, "centre_eV": -2.59, "lower_mark_eV": -5.1, "upper_mark_eV": -0.4}, "Pu 6d": {"electrons_per_atom": 1.6, "centre_eV": -4.62, "lower_mark_eV": -6.2, "upper_mark_eV": -2.6}, "Pu 5f": {"electrons_per_atom": 4.7, "centre_eV": -2.86, "lower_mark_eV": -4.6, "upper_mark_eV": -1.5}, "O 2p": {"electrons_per_atom": 4.7, "centre_eV": -3.42, "lower_mark_eV": -5.5, "upper_mark_eV": -1.5}}, "shares_within_0.3_eV_of_the_valence_band_top_percent": {"O 2p": 47, "Cr 3d": 41, "Pu 5f": 7, "Cd 4d": 1, "Pu 6d": 1, "the rest": 3}, "shares_within_0.3_eV_of_the_conduction_band_bottom_percent": {"Pu 5f": 73, "O 2p": 20, "Cr 3d": 3, "the rest": 3}, "shares_of_the_highest_filled_state_percent": {"O 2p": 50, "Cr 3d": 36, "Pu 5f": 8, "Cd 4d": 2, "Pu 6d": 1, "the rest": 3}, "shares_of_the_lowest_empty_state_percent": {"Pu 5f": 73, "O 2p": 12, "Cr 3d": 7, "Pu 6d": 1, "the rest": 7}, "other_spins_edge_below_the_valence_band_top_eV": 1.08, "other_spins_edge_above_the_conduction_band_bottom_eV": 0.47, "top_and_bottom_have_opposite_spins": false}, "ground_state": {"method": "r²SCAN+U", "program": "dft", "energy_above_hull_meV_per_atom": 218, "magnetic_order": "ferromagnetic"}, "notes_on_the_results": {"notes": ["The remaining notes are on the crystal's structure and ground state.", "The ground state's moments on plutonium are the spins alone, without the orbital moments that spin–orbit coupling brings. The real moments on plutonium, and their order, may be quite different, or they may vanish.", "The electrons with a U may settle in several states, and this is the lowest that a search found in this cell."]}, "run_times": {"this_property": ["r²SCAN+U single point with density of states (18 atoms, 147 k-points, 864-point k-mesh for the density of states, spin-polarised): 51 s on 16 vCPUs (Intel Xeon)."]}}